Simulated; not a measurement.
{"formula": "LiYbW2O8", "space_group": "P2/c", "property": "a calculation that gave no result", "of": "the electronic and static permittivities, Born charges and optical vibrations at Γ", "method": {"name": "the dielectric response, starting from the crystal as relaxed in r²SCAN+rVV10", "program": "our DFT code", "in_general": "Perturbation theory gives the electronic permittivity and, except in most magnets, the Born charges. Where it can't take the ground state's functional, another stands in. Harmonic vibrations give the ions' part. Against measurements, r²SCAN's electronic permittivity was typically 5% off (HSE06's 2%), at worst 31% high or 66% low, and the top frequency 3%. Across 120 crystals, r²SCAN's static permittivity was typically 4% off below 20, and 21% above. Our DFT code gives the electrons' response and force constants. A repeat uses VASP. Our own scripts take slopes where runs give only forces or Berry phases, impose symmetry and sum rules, find the modes, and apply Gonze and Lee's formulas."}, "notes": ["Its times may leave out other runs that it had begun."], "structure": {"cell": {"a": 4.953, "b": 5.796, "c": 10.785, "beta": 114.47}, "sites": [["Li", "2e", 0, 0.2235, 0.25], ["Yb", "2f", 0.5, 0.8119, 0.25], ["W", "4g", 0.2656, 0.318, 0.0157], ["O", "4g", 0.153, 0.3931, 0.5974], ["O", "4g", 0.2254, 0.1238, 0.1345], ["O", "4g", 0.2825, 0.1295, 0.8877], ["O", "4g", 0.3472, 0.409, 0.3869]], "relaxed_in": "r²SCAN+rVV10", "starting_structure": "a calculated one from the Materials Project"}, "notes_on_the_results": {"notes": ["The electrons did not reach self-consistency."]}, "run_times": {"this_calculation": ["Our DFT code, r²SCAN+rVV10 single point with Berry-phase polarisation, 2 runs (48 atoms, 128 k-points, spin-polarised): 20 to 36 min each on 16 vCPUs (AMD EPYC).", "Our DFT code, r²SCAN+rVV10 single point with Berry-phase polarisation, 2 runs (48 atoms, 128 k-points, spin-polarised): 17 to 22 min each on 32 vCPUs (AMD EPYC).", "Our DFT code, r²SCAN+rVV10 single point with Berry-phase polarisation, with its SCF unconverged, 24 runs (48 atoms, 128 k-points, spin-polarised): 24 to 75 min each on 16 vCPUs, summing to 19 h.", "Together these used 333 vCPU-hours."]}}